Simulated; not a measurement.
{"formula": "Ag2AuF8", "space_group": "C2/m", "property": "Mössbauer parameters", "of": {"nucleus": "197Au"}, "method": {"name": "r²SCAN", "program": "dft", "known_error": "Those of linear gold(I) were 11 to 38% too small, and those of square-planar gold(III) up to 1.9 mm/s off, most of all where the measured one is near zero."}, "notes": ["Spin–orbit coupling is left out, which can move the gradients at and beside Au. In our tests it moved some heavy elements' by next to nothing, and Bi's in Bi₂Se₃ by over half.", "Where the asymmetry is near 1, the signs and Vzz's axis say little."], "caution": "The crystal's structure or ground state is in some doubt; see the notes after the results.", "structure": {"cell": {"a": 10.054, "b": 7.391, "c": 4.304, "beta": 93.22}, "sites": [["Ag", "4i", 0.3761, 0, 0.7346], ["Au", "2a", 0, 0, 0], ["F", "4i", 0.1625, 0, 0.7623], ["F", "4i", 0.3927, 0, 0.2402], ["F", "8j", 0.0882, 0.1919, 0.2431]], "relaxed_in": "r²SCAN", "starting_structure": "a calculated one from the Alexandria database"}, "values": {"sites": {"Au": {"isomer_shift_mm_per_s": null, "quadrupole_splitting_mm_per_s": 0.28, "Vzz_1e21_V_per_m2": 2.36, "asymmetry": 0.87, "Vzz_axis": "at 48° to its shortest bond (to F)"}}}, "ground_state": {"method": "r²SCAN", "program": "dft", "energy_above_hull_meV_per_atom": 44, "magnetic_order": "none"}, "notes_on_the_results": {"notes": ["The parameters are for atoms at rest. Velocities are for the γ ray of 77.3 keV. The splitting has the sign of eQVzz, for the ground level's tabulated quadrupole moment Q of +547 mb (Stone, IAEA, INDC(NDS)-0833, 2021).", "At Au the isomer shift comes out as −0.96 mm/s.", "By Löwdin's projections in the DFT code, Au's d orbitals hold 8.39 electrons, and dxy + dx²−y² − (dxz + dyz)/2 − dz² is −0.02, with z along the axis of Vzz. These counts move charge from anions to cations, so they compare only between sites with like neighbours, and to about 0.03 electron. A positive imbalance makes Vzz more positive, but uneven p orbitals, which aren't counted, often outweigh it.", "The isomer shift is against a source in Pt, from the density at the nucleus by a straight line that is fitted to the measured shifts of 12 sites. It misses those by nearly a fifth of their range, so the shift isn't given as a value.", "The remaining notes are on the crystal's structure and ground state.", "The ground state's Fermi level lies about 0.4 eV below a gap of about 0.3 eV, with 1 hole between them for every 11 atoms.", "By the formula's charges, there are holes on its Ag or its anions, which r²SCAN may spread too far. So the real crystal may have moments or a gap, as most other salts with such holes do in our calculations."]}, "run_times": {"this_property": ["r²SCAN single point with electric field gradients (11 atoms, 1,200 k-points): 54 s on 4 vCPUs (Intel Xeon).", "r²SCAN single point with electric field gradients on a coarser k-mesh as a check (11 atoms, 576 k-points): 63 s on 4 vCPUs (Intel Xeon).", "r²SCAN single point (11 atoms, 576 k-points): 19 s on 16 vCPUs (AMD EPYC).", "Together these used 13 vCPU-minutes."]}}